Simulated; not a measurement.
{"formula": "NiCu5Zn4", "space_group": "P4/mmm", "property": "plasma frequency and Fermi velocity", "method": {"name": "r²SCAN", "program": "The DFT code and BoltzTraP2 26.3.1", "known_error": "In our tests on 28 metals, its plasma frequencies missed the measured ones by 13% in the median and were mostly too high, most of all in the magnets Fe and FeSn, at 1.7 and 2.6 times the measured."}, "notes": ["BoltzTraP2 interpolated the bands from 2645 irreducible k-points. The sums over the Fermi surface are at 300 K, without spin–orbit coupling. The plasma frequency is Drude's, unscreened. All electrons are taken to have one mean free path λ, which isn't calculated. Correlations that make electrons heavier are left out.", "These are the figures of the magnetic order that is given, and can change much with that order."], "caution": "The crystal's structure or ground state is in some doubt; see the notes after the results.", "structure": {"cell": {"a": 2.897, "c": 14.427}, "sites": [["Ni", "1a", 0, 0, 0], ["Cu", "1d", 0.5, 0.5, 0.5], ["Cu", "2h", 0.5, 0.5, 0.093], ["Cu", "2h", 0.5, 0.5, 0.2952], ["Zn", "2g", 0, 0, 0.1914], ["Zn", "2g", 0, 0, 0.3979]], "relaxed_in": "r²SCAN", "starting_structure": "a calculated one from the Alexandria database"}, "values": {"plasma_frequency_eV": 7.64, "rms_fermi_velocity_1e5_m_per_s": 9.26, "resistivity_times_mean_free_path_1e-16_ohm_m2": 8.38, "lowest_plasma_frequency_eV": 7.48, "highest_plasma_frequency_eV": 7.72, "resistivity_times_mean_free_path_along_best_axis_1e-16_ohm_m2": 7.93, "resistivity_times_mean_free_path_along_worst_axis_1e-16_ohm_m2": 9.46, "spin_polarisation_of_current_percent": 15}, "ground_state": {"method": "r²SCAN", "program": "dft", "energy_above_hull_meV_per_atom": 55, "magnetic_order": "ferromagnetic", "kind_of_order_is_decided_in_this_method": false}, "notes_on_the_results": {"notes": ["The plasma frequency is 7.72 eV in the ab plane and 7.48 along c, with a root mean square of 7.64.", "The resistivity times λ is 7.93 × 10⁻¹⁶ Ω m² in the ab plane and 9.46 along c, with a harmonic mean of 8.38.", "The mean plasma frequency is 5.78 eV for the majority spin and 4.99 eV for the minority spin, which add in squares. In these sums the two spins have 0.15 and 0.17 states per eV and atom, with root-mean-square velocities of 10.3 and 8.29 × 10⁵ m/s. With one relaxation time, the current's spin polarisation is 15%, in favour of the majority spin.", "The remaining notes are on the crystal's structure and ground state.", "The magnetic order is undecided, since the lowest states are too close to rank with confidence. DFT often gives a metal weak moments that the real one lacks, so this one's may not be real."]}, "run_times": {"this_property": ["r²SCAN single point with band energies, 14 runs (10 atoms, 784 k-points, spin-polarised): from 21 s (bands at 77 k-points) to 47 s (bands at 529 k-points) on 16 vCPUs (AMD EPYC), summing to 9.2 min.", "BoltzTraP2, band interpolation and Boltzmann transport, 5 runs (10 atoms, 17 bands): from 30 s (77 irreducible k-points) to 74 s (2,645 irreducible k-points) on 4 vCPUs (Intel Xeon), summing to 3.3 min.", "Together these used 2.7 vCPU-hours."]}}